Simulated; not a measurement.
{"formula": "Hf4NbZn3", "space_group": "P4/mmm", "property": "optical response and colour of a metal", "method": {"name": "r²SCAN", "program": "dft", "known_error": "In our tests on 21 metals, its reflectance near 633 nm missed the measured one by 4 percentage points in the median, but by 19 to 28 in copper, TiN and AuAl₂, and in an earlier test by 38 in VN."}, "notes": ["The spectrum is that of independent particles, without local fields or spin–orbit coupling. The free electrons' damping isn't calculated, but taken as 0.1 eV. The transitions between bands are smeared by 0.1 eV, and their lifetimes, which would smooth peaks and dips, are left out.", "A reflectance is a flat surface's at normal incidence, and the colour is that of its mirror reflection in daylight. They and ε are means over polarisations. The film is free-standing and has that mean ε, and the sunlight is AM1.5G. The sphere is far smaller than the wavelength, and a value for a range is a mean over photon energy.", "The lowest plasmon is taken as the first energy at which ε₁ rises through zero with an ε₂ under 2, or under 5 if that zero is sharp. The strongest peak of energy loss can lie far higher. Over 8 eV ε₁ often grazes zero, so the plasmon can be many eV wide, and another zero could have counted. Its energy hasn't been tested against measurement."], "structure": {"cell": {"a": 3.327, "c": 13.278}, "sites": [["Hf", "2g", 0, 0, 0.1299], ["Hf", "2g", 0, 0, 0.3776], ["Nb", "1c", 0.5, 0.5, 0], ["Zn", "1d", 0.5, 0.5, 0.5], ["Zn", "2h", 0.5, 0.5, 0.2554]], "relaxed_in": "r²SCAN", "starting_structure": "a calculated one from the Alexandria database"}, "values": {"unscreened_plasma_energy_of_free_electrons_eV": 3.83, "least_unscreened_plasma_energy_over_polarisations_eV": 2.08, "polarisation_of_plasmon_and_onset": "across c", "lowest_plasmon_eV": 16.71, "interband_onset_eV": null, "reflectance_percent": {"450 nm": 52, "550 nm": 52, "633 nm": 52, "650 nm": 52}, "permittivity_at_633_nm": {"ε1": 5.1, "ε2": 22}, "interband_ε2": {"0.5 eV": 48, "0.75 eV": 36, "1 eV": 28, "1.25 eV": 30, "1.5 eV": 22, "2 eV": 22, "3 eV": 16, "5 eV": 10}, "colour_CIELAB": {"L*": 78, "a*": -1, "b*": 1, "C*": 1}, "sunlight_absorbed_by_an_opaque_piece_percent": 44, "daylight_through_a_10_nm_film_percent": 21, "width_of_hyperbolic_range_eV": 0.0, "absorption_of_a_small_sphere_in_water_um2_per_um3": {"400 to 700 nm": 13, "700 to 1350 nm": 5.4}, "mean_interband_ε2_from_800_to_2500_nm": 31}, "ground_state": {"method": "r²SCAN", "program": "dft", "energy_above_hull_meV_per_atom": 41, "magnetic_order": "none"}, "notes_on_the_results": {"notes": ["The free electrons' plasma energy is 3.83 eV (4.5 across c and 2.1 along c). The plasmon is given for light polarised across c, where the crystal conducts best. That polarisation's ε₁ first rises through zero at 1.60 eV, but with an ε₂ of 19 that is too damped to count as a plasmon. The lowest zero that is sharp, or has little loss, is the plasmon at 16.71 eV.", "For light polarised across c, the ε₂ of the transitions between bands is already over 1 at 0.3 eV, the lowest energy that is looked at, so no onset is given. A clear window, in which it stays under 1 just above the plasmon, is looked for only where the plasmon lies under 5 eV.", "At 633 nm, depending on the polarisation, it reflects 53% across c and 50% along c, a contrast of 3 points.", "The absorption of a small sphere of it in water has no strong, clear peak between 0.5 and 5 eV, but rises to 52 μm² per μm³ by 5 eV. The sphere's plasmon needs ε₁ near −3.5 and a small ε₂.", "From 0.53 eV to 1.60 eV, ε₁ is negative for one polarisation and positive for another, and that is the widest of several such stretches. But to count as hyperbolic it has to be larger in size than ε₂ in both, and no such range is 0.05 eV wide. Within that stretch it comes nearest at 0.93 eV, where ε is −7.1 + 30i across c and 7.1 + 28i along c."]}, "run_times": {"this_property": ["r²SCAN single point with independent-particle optics (8 atoms, 392 k-points, 147 bands, k·p interpolation between the k-points): 82 s on 4 vCPUs (AMD EPYC)."]}}